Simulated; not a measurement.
{"film": "amorphous In–Ga–Sn–Zn oxide (In:Ga:Sn:Zn = 2:1:1:2)", "defect": "one added H", "method": "Plane-wave PAW DFT in our DFT code, at the one k-point (¼, ¼, ¼) and at the film's own fixed lattice. r²SCAN found the structures, with the middle of a smooth cutoff at 330 eV in the searches and then at 540 eV. HSE06, DD-PBE0 and HISS are single points at those structures, at 510 eV. DD-PBE0 has 1/ε∞ = 0.259 of exact exchange, by the film's calculated ε∞, and HISS is a double range-separated hybrid. An even number of electrons was relaxed without spin, and then tested for a lower magnetic state in r²SCAN, but in the hybrids only at saddles with a narrow gap. \"HSE06, relaxed\" is no single point, but has each structure converged again in HSE06. At each charge DFT relaxed starting structures about the site, and for a full shell that stayed there a learned potential proposed more. The lowest form at the site was taken, which needn't be the lowest in the cell. Where hops were searched, it then settled, step by step, into any lower minimum that it reaches with its electrons kept, either over less than 0.2 eV or, if that minimum is no hop away, by a way no higher than its lowest hop. Values are for the settled form unless they say otherwise. H was searched throughout one sphere, of radius 3.5 Å about an O, so its forms lie at different places. At +1 it's a hydroxyl. At −1 it was searched as H⁻ on metal, and separately as a hydroxyl beside two electrons that metals trap within 4.2 Å of the H, and a level takes the lower of those in each method unless it says otherwise. That second search mostly began by drawing two metals together as the O between them made way, or by making room for a lone pair on any Sn, Sb or Ge. It had no learned potential, hops or settling, so how fast its form arises is unknown, and charge 0 wasn't started from it. A formation energy has the Fermi level at the conduction edge, counts O from ½O₂ and H from ½H₂ at rest, and has Kumagai and Oba's correction for a charge's images. A level (q/q′) is the Fermi level at which those charges tie. Levels are counted from the same method's conduction edge in the perfect cell, with its atoms at rest, so a negative one is in the gap and a positive one in the band. A hop moves an O or H by over 1.5 Å to another site, or changes what an H is bonded to. It keeps any trapped electrons at every minimum and saddle on its way, and in r²SCAN has a barrier back of at least 0.15 eV. Its barrier is r²SCAN's highest saddle over the start, with no zero-point energy or correction for images. Where it has several, those within 0.1 eV of that one were tested too, and some lower ones, as where its prefactor is large. Its rate adds the waiting time over any of them that lengthens the wait by a quarter or more in some method. An untested one may still be the slowest. A rate is along that one way, and counts no time in any minimum but the start. A hop's end may fall further. A single hop may be undone, so these aren't the activation energies of diffusion. Rates are from harmonic transition-state theory with quantum modes and no thermal expansion, times Skodje and Truhlar's tunnelling factor for a parabolic barrier. A prefactor is one saddle's rate divided by exp(−barrier/kT), so it includes the zero-point energy, which the barrier leaves out. Every method's rate has r²SCAN's prefactor, in which any other mode within 15 cm⁻¹ of zero counts as 15. A site that has no such form, as one that traps nothing, has no value. A hop is a site's lowest of its sort in r²SCAN, even where the defect would sooner ionise. A site has no value where none of that sort was converged, and may have none where its search suggests a lower one, so those that have one needn't be typical. Nor has it one in a method in which the hop is shallow, with a filled level at its start or a counted saddle over the conduction edge or within 0.3 eV of it. Two sites of a cell that give the same values, as where they lead to one form, count once. Each quantity is over the sites that have it in all the methods shown, and a method that lacks over a fifth of its sites isn't shown. Sites are grouped by the metals about the vacant site, the hydroxyl's O or the hydride, and for a level about the O that was taken out.", "film's_making": "The film is modelled by 6 cubic and periodic cells of 145 atoms, with no surface and no hydrogen of their own. They're fully oxidised (In at +3, Ga at +3, Sn at +4, Zn at +2), so no cation dopes them, and they have no carriers. A learned potential cooled each from a melt, at 30 K/ps from 1,900 to 700 K, at no pressure. Its cations began mixed at random, and cells so small can't show whether they would separate. 1 more of this film's cells was dropped for beginning to crystallise. r²SCAN relaxed the cells to zero pressure, though a cube keeps a shear stress, mostly of 1 to 2 GPa, and aged them: it put a vacancy (neutral, and +2) or a proton at each O, or a hydride beside each metal atom, relaxed, undid that and relaxed again, and kept forms that were over 0.04 eV lower with no O–O or metal–metal bond. A wider search can still find lower ones. A sputtered or ALD film isn't made so, and its structure may differ.", "known_errors": {"levels": "A random sample of defects was repeated, across some tens of amorphous oxides of In or Sn with various other cations. At the same structures, 34 r²SCAN levels differed in VASP by 0.03 eV, and 70 formation energies by 0.05 (root mean squares; 2 and 4% of the gap). From each method's conduction edge, 136 levels lay on average 0.53 eV higher in r²SCAN than in the RPA with G₀W₀'s edge, and 0.38 higher in HSE06 (20 and 14% of G₀W₀'s gap). DD-PBE0's and HISS's differed from the RPA's by 2 and 4% of it (root mean squares), though their gaps are 19 and 23% wider. None of those was a one-electron level, or that of a hydroxyl's own search. At 16 sites in ten oxides with other cations than In, Ga and Zn, about 50% more starts were added to r²SCAN's search for a hydroxyl at −1. Fourteen kept their energy within 0.05 eV. One came out 0.09 eV higher, and one 0.74 lower, which lowers its level by about a third of r²SCAN's gap. The following tests are of the same methods in amorphous In–Ga–Zn oxides. At 34 sites r²SCAN's search was repeated with twice the effort and another seed. Of their 60 forms, 49 kept their energy within 0.05 eV. Seven came out lower, by up to 0.4 eV (about 30% of r²SCAN's gap), and four higher, by up to 0.75. Forms in five compositions were relaxed again in cells eight times as large, in r²SCAN at the lower cutoff and with no new search. Some bare vacancies then gave their electrons to the band, and fell by 0.4 to 1.5 eV (30% of r²SCAN's gap or more), so the small cell can hold forms that a film wouldn't. They were all three neutral ones whose filled level lay within 0.3 eV of the conduction edge, three of 13 from there to 0.7, and seven of nine at +1 within 0.6, but none of 13 deeper forms. With electrons kept at the defect, 39 levels moved by 0.05 eV (root mean square; 4% of that gap), and 81 formation energies by 0.06, but 20 others, in which more than five atoms move over 0.5 Å, by 0.18 (15%). Those tests were made before the hydroxyl was searched at −1. With about twice the starts its energy stayed within 0.05 eV at 17 of 24 sites, fell at six, by up to 0.3 eV (about 25% of r²SCAN's gap), and rose at one, by 0.4. A site then also starts from the whole cell's other minima, which lowered about one in eight, by a median of 0.3 eV and up to 1.2. Others may be missed by as much. In cells eight times as large, 20 forms with two electrons trapped beside one H were relaxed again too. Five of the nine whose filled level lay over r²SCAN's conduction edge or within 0.3 eV of it gave them to the band, but none of 11 deeper ones. With their electrons kept, their levels moved by 0.05 eV (root mean square; 3% of r²SCAN's gap). With the hydroxyl, 13 r²SCAN levels differed in VASP by 0.02 eV (2% of the gap), and 11 lay on average 0.57 eV over the RPA's, HSE06's 0.36 over, DD-PBE0's 0.04 under and HISS's 0.06 over (19, 12, 1 and 2% of G₀W₀'s gap). The correction for images puts its whole charge at the H, which by a model of two point charges lowers its level by about 0.02 eV.", "hops": "A random sample of defects was repeated, across some tens of amorphous oxides of In or Sn with various other cations. At the same structures, 55 r²SCAN barriers differed in VASP by 0.04 eV (root mean square; 5% of their mean). Against the RPA at the same structures, 227 barriers differed by 14% of their mean in r²SCAN, 8% in HSE06, 7% in DD-PBE0 and 18% in HISS (root mean squares). On average r²SCAN's were 7% lower, and HISS's 7% higher. The following tests are of the same methods in amorphous In–Ga–Zn oxides, and not in this film. At 34 sites r²SCAN's search was repeated with twice the effort and another seed. Of their 50 lowest barriers, 37 stayed within 0.05 eV. The rest moved by a median of 24%, and three several-fold, mostly as the defect began in another form. At the full cutoff and with opposite finite differences, 12 hops' r²SCAN prefactors moved by 0.08 of a decade (root mean square; 20%), but the harmonic approximation itself wasn't tested. Converged again in cells eight times as large, in r²SCAN at the lower cutoff, 61 barriers moved by 0.10 eV (root mean square; 12% of their mean), and most where the defect rearranges the film widely. Nine more had saddles whose filled level lay over r²SCAN's conduction edge or within 0.3 eV of it, and at least four of those ionised. Even with their electrons kept at the defect, the nine fell by 25% on average (17% in HSE06 at those structures), and two by over 75%. "}, "lab_check": {"levels": "Nothing that this method gives for defects in this film has been checked against measurements. Against six measured amorphous oxides with Sn or Mg, HSE06's gaps were on average 31% too narrow, and HISS's and DD-PBE0's 12 and 15% off (root mean squares). What follows is of the same method in oxides of In, Ga and Zn alone. We found no measured thermodynamic level or formation energy of this defect in an amorphous film, so those and their trends with composition are unchecked. r²SCAN and HSE06 make H a shallow donor in crystalline ZnO, In₂O₃ and β-Ga₂O₃, as H or muonium is observed to be, while DD-PBE0 and HISS put its (+1/−1) level 0.3 eV under β-Ga₂O₃'s conduction edge. In dense amorphous InGaZnO₄ each method makes the lowest H⁺ stabler than the lowest H⁻ up to the conduction edge, in all eight cells, and in HSE06 no neutral atom was stable at any of 58 sites, as measured carriers and muons imply. A hydroxyl beside two trapped electrons, which was searched after that check, is stabler than the cell's lowest H⁺ at the edge in one of them in DD-PBE0 and HISS, and in none in r²SCAN or HSE06. With no bar set, H⁻'s filled level there (at the 50 or so sites where it stood out from the valence band) was on average 27% shallower in HSE06 than a measured state that grows with H but may be OH's, and 3 to 6% deeper in HISS and DD-PBE0. Five of hydrogen's harmonic wavenumbers in crystalline ZnO and In₂O₃ were 5.3% from measured ones in r²SCAN (root mean square, with the stretches' anharmonicity taken out), which just misses our bar of 5%. HSE06's gap of amorphous InGaZnO₄ is 21% under measured ones, and DD-PBE0's and HISS's are 8 to 9% over.", "hops": "Nothing that this method gives for defects in this film has been checked against measurements. Against six measured amorphous oxides with Sn or Mg, HSE06's gaps were on average 31% too narrow, and HISS's and DD-PBE0's 12 and 15% off (root mean squares). What follows is of the same method in oxides of In, Ga and Zn alone. We found no measurement of single hops in a film, or of H⁻'s, so only H⁺'s long-range diffusion was tested. For H⁺ in crystalline In₂O₃, HSE06's diffusivity at 450 °C was 6 times the measured one, within our bar of 30 times, but its activation energy was 44% (0.21 eV) too high, which misses our bar of 25%. In amorphous InGaZnO₄, HSE06's diffusivity (a geometric mean of eight cells) was off from four measured ones by a factor of 12 (from the logarithms' root mean square), within the bar of 30, being about 12 times too low at 100 °C and 19 times too high at 400. Its activation energy was 54% (0.44 eV) over the slope through those four, which misses the bar of 25%, and the other methods' were 46 to 68% over. The search was widened after the first comparison, in which HSE06 had a factor of 14 and 61%. The four are from one study, by way of a later paper's figure, of films rich in H whose ratio we took to be 1:1:1, and don't lie on one line: deuterium's slope up to 200 °C is 0.89 eV, and H's from 300 °C is 1.29. In crystalline ZnO, where we set no bar as measured slopes disagree, HSE06's diffusivity at 300 °C was about 85 times two measured ones, which traps may lower. Models of films' anneals and transistors' drift that were built on like calculations have missed their tests against measurements."}, "density_g/cm³": 6.36, "sites": "18 in 6 cells, each chosen at random, apart from its cell's others", "mean_gap_eV": {"r²SCAN": 1.18, "HSE06": 2.27, "DD-PBE0": 3.05, "HISS": 3.2, "HSE06, relaxed": 2.34}, "sites_that_trap_no_further_electrons_in_r²SCAN,_which_alone_searched_them": 0, "other_sites_by_their_stable_charge_at_the_conduction_edge,_before_any_hop": {"r²SCAN": {"+1": 18}, "HSE06": {"+1": 18}, "DD-PBE0": {"+1": 16, "−1": 2}, "HISS": {"+1": 16, "−1": 2}, "HSE06, relaxed": {"+1": 17}}, "sites_whose_lowest_way_out_found_in_r²SCAN_is_to_ionise,_by_charge": {"−1": 5}, "the level (+1/−1) from the conduction edge, in eV": {"sites": 17, "mean": {"r²SCAN": 0.99, "HSE06": 0.82, "DD-PBE0": 0.49, "HISS": 0.5, "HSE06, relaxed": 0.78}, "standard_deviation": {"r²SCAN": 0.18, "HSE06": 0.2, "DD-PBE0": 0.2, "HISS": 0.22, "HSE06, relaxed": 0.2}, "least": {"r²SCAN": 0.46, "HSE06": 0.26, "DD-PBE0": -0.07, "HISS": -0.1, "HSE06, relaxed": 0.21}, "most": {"r²SCAN": 1.28, "HSE06": 1.18, "DD-PBE0": 0.84, "HISS": 0.84, "HSE06, relaxed": 1.15}, "note": "At 8 of those 17 sites it rests on a form that is shallow in r²SCAN, with a filled level over the conduction edge or within 0.3 eV of it, and half or more of such forms ionised in a larger cell of an In–Ga–Zn oxide."}, "the level (+1/−1) from the conduction edge once each charge has made the most downhill of its lowest few hops, if any, in eV": {"sites": 17, "mean": {"r²SCAN": 1.0, "HSE06": 0.83, "DD-PBE0": 0.5, "HISS": 0.52, "HSE06, relaxed": 0.78}, "standard_deviation": {"r²SCAN": 0.19, "HSE06": 0.2, "DD-PBE0": 0.2, "HISS": 0.22, "HSE06, relaxed": 0.19}, "least": {"r²SCAN": 0.46, "HSE06": 0.26, "DD-PBE0": -0.07, "HISS": -0.1, "HSE06, relaxed": 0.21}, "most": {"r²SCAN": 1.2, "HSE06": 1.08, "DD-PBE0": 0.75, "HISS": 0.81, "HSE06, relaxed": 1.03}, "note": "At 8 of those 17 sites it rests on a form that is shallow in r²SCAN, with a filled level over the conduction edge or within 0.3 eV of it, and half or more of such forms ionised in a larger cell of an In–Ga–Zn oxide."}, "the formation energy at charge +1, in eV": {"sites": 18, "mean": {"r²SCAN": -1.03, "HSE06": -0.9, "DD-PBE0": -0.56, "HISS": -0.56, "HSE06, relaxed": -0.86}, "standard_deviation": {"r²SCAN": 0.22, "HSE06": 0.23, "DD-PBE0": 0.23, "HISS": 0.28, "HSE06, relaxed": 0.23}, "least": {"r²SCAN": -1.37, "HSE06": -1.3, "DD-PBE0": -0.97, "HISS": -1.11, "HSE06, relaxed": -1.27}, "most": {"r²SCAN": -0.62, "HSE06": -0.52, "DD-PBE0": -0.18, "HISS": -0.13, "HSE06, relaxed": -0.5}, "HSE06's_mean_by_the_metals": {"In2Zn": "-1.02 at 3 sites", "InGa": "-0.72 at 3 sites", "InSnZn": "-0.86 at 5 sites"}}, "the formation energy at charge −1, in eV": {"sites": 17, "mean": {"r²SCAN": 0.93, "HSE06": 0.74, "DD-PBE0": 0.41, "HISS": 0.43, "HSE06, relaxed": 0.68}, "standard_deviation": {"r²SCAN": 0.4, "HSE06": 0.46, "DD-PBE0": 0.46, "HISS": 0.52, "HSE06, relaxed": 0.45}, "least": {"r²SCAN": 0.09, "HSE06": -0.21, "DD-PBE0": -0.56, "HISS": -0.67, "HSE06, relaxed": -0.26}, "most": {"r²SCAN": 1.66, "HSE06": 1.61, "DD-PBE0": 1.26, "HISS": 1.28, "HSE06, relaxed": 1.57}, "note": "At 8 of those 17 sites it rests on a form that is shallow in r²SCAN, with a filled level over the conduction edge or within 0.3 eV of it, and half or more of such forms ionised in a larger cell of an In–Ga–Zn oxide."}, "the highest filled Kohn–Sham level with over 8% on H, where that is near or over the valence edge, at charge −1, from the conduction edge, in eV": {"sites": 15, "mean": {"HSE06": -1.89, "DD-PBE0": -2.66, "HISS": -2.72, "HSE06, relaxed": -1.96}, "standard_deviation": {"HSE06": 0.18, "DD-PBE0": 0.19, "HISS": 0.2, "HSE06, relaxed": 0.18}, "least": {"HSE06": -2.21, "DD-PBE0": -2.99, "HISS": -3.0, "HSE06, relaxed": -2.28}, "most": {"HSE06": -1.48, "DD-PBE0": -2.25, "HISS": -2.3, "HSE06, relaxed": -1.55}, "HSE06's_mean_by_the_metals": {"Ga": "-2.01 at 3 sites", "InZn": "-1.94 at 3 sites", "Zn2": "-1.72 at 3 sites"}, "note": "It leaves out any site whose level is buried in the valence band in one of these methods, and so may be too shallow."}, "the trapped electrons' Kohn–Sham level, where it's the highest filled one, at charge −1, from the conduction edge, in eV": {"sites": 17, "mean": {"r²SCAN": -0.19, "HSE06": -0.73, "DD-PBE0": -1.44, "HISS": -1.21, "HSE06, relaxed": -0.89}, "standard_deviation": {"r²SCAN": 0.41, "HSE06": 0.53, "DD-PBE0": 0.55, "HISS": 0.66, "HSE06, relaxed": 0.42}, "least": {"r²SCAN": -0.74, "HSE06": -1.47, "DD-PBE0": -2.21, "HISS": -2.16, "HSE06, relaxed": -1.58}, "most": {"r²SCAN": 0.51, "HSE06": 0.23, "DD-PBE0": -0.4, "HISS": 0.04, "HSE06, relaxed": -0.31}, "note": "It leaves out any site whose level is buried in the valence band in one of these methods, and so may be too shallow. At 9 of those 17 sites it rests on a form that is shallow in r²SCAN, with a filled level over the conduction edge or within 0.3 eV of it, and half or more of such forms ionised in a larger cell of an In–Ga–Zn oxide."}, "the level (+1/−1) from the conduction edge with H⁻ alone at −1, in eV": {"sites": 18, "mean": {"r²SCAN": 1.23, "HSE06": 1.09, "DD-PBE0": 0.75, "HISS": 0.69, "HSE06, relaxed": 1.05}, "standard_deviation": {"r²SCAN": 0.16, "HSE06": 0.16, "DD-PBE0": 0.16, "HISS": 0.18, "HSE06, relaxed": 0.15}, "least": {"r²SCAN": 0.79, "HSE06": 0.61, "DD-PBE0": 0.26, "HISS": 0.13, "HSE06, relaxed": 0.58}, "most": {"r²SCAN": 1.55, "HSE06": 1.4, "DD-PBE0": 1.06, "HISS": 0.96, "HSE06, relaxed": 1.33}}, "the formation energy at charge −1 with H⁻ alone, in eV": {"sites": 18, "mean": {"r²SCAN": 1.43, "HSE06": 1.28, "DD-PBE0": 0.93, "HISS": 0.81, "HSE06, relaxed": 1.23}, "standard_deviation": {"r²SCAN": 0.27, "HSE06": 0.29, "DD-PBE0": 0.3, "HISS": 0.35, "HSE06, relaxed": 0.29}, "least": {"r²SCAN": 0.7, "HSE06": 0.48, "DD-PBE0": 0.11, "HISS": -0.11, "HSE06, relaxed": 0.43}, "most": {"r²SCAN": 1.98, "HSE06": 1.8, "DD-PBE0": 1.45, "HISS": 1.28, "HSE06, relaxed": 1.71}, "HSE06's_mean_by_the_metals": {"Ga": "1.41 at 3 sites", "InZn": "1.17 at 3 sites", "Zn2": "1.51 at 3 sites"}}, "the energy at charge −1 of the hydroxyl beside trapped electrons, over H⁻'s, in eV": {"sites": 17, "mean": {"r²SCAN": -0.53, "HSE06": -0.58, "DD-PBE0": -0.56, "HISS": -0.4, "HSE06, relaxed": -0.59}, "standard_deviation": {"r²SCAN": 0.36, "HSE06": 0.38, "DD-PBE0": 0.39, "HISS": 0.48, "HSE06, relaxed": 0.37}, "least": {"r²SCAN": -1.34, "HSE06": -1.52, "DD-PBE0": -1.52, "HISS": -1.63, "HSE06, relaxed": -1.5}, "most": {"r²SCAN": 0.34, "HSE06": 0.15, "DD-PBE0": 0.18, "HISS": 0.27, "HSE06, relaxed": 0.16}, "note": "At 9 of those 17 sites it rests on a form that is shallow in r²SCAN, with a filled level over the conduction edge or within 0.3 eV of it, and half or more of such forms ionised in a larger cell of an In–Ga–Zn oxide."}, "the barrier of the lowest hop found at charge +1 (the proton moves to another O), in eV": {"sites": 17, "mean": {"r²SCAN": 0.67, "HSE06": 0.69, "DD-PBE0": 0.7, "HISS": 0.76, "HSE06, relaxed": 0.7}, "standard_deviation": {"r²SCAN": 0.23, "HSE06": 0.23, "DD-PBE0": 0.23, "HISS": 0.27, "HSE06, relaxed": 0.24}, "least": {"r²SCAN": 0.33, "HSE06": 0.31, "DD-PBE0": 0.33, "HISS": 0.35, "HSE06, relaxed": 0.3}, "most": {"r²SCAN": 1.14, "HSE06": 1.17, "DD-PBE0": 1.18, "HISS": 1.32, "HSE06, relaxed": 1.18}, "HSE06's_mean_by_the_metals": {"In2Zn": "0.68 at 3 sites", "InGa": "0.67 at 3 sites", "InSnZn": "0.68 at 5 sites"}}, "log10 of the rate per second of the lowest hop found at charge +1 (the proton moves to another O), at 100 °C": {"sites": 17, "mean": {"r²SCAN": 5.1, "HSE06": 4.8, "DD-PBE0": 4.7, "HISS": 3.9, "HSE06, relaxed": 4.7}, "standard_deviation": {"r²SCAN": 2.8, "HSE06": 2.9, "DD-PBE0": 2.9, "HISS": 3.2, "HSE06, relaxed": 3.0}}, "log10 of the rate per second of the lowest hop found at charge +1 (the proton moves to another O), at 250 °C": {"sites": 17, "mean": {"r²SCAN": 7.3, "HSE06": 7.1, "DD-PBE0": 7.0, "HISS": 6.5, "HSE06, relaxed": 7.1}, "standard_deviation": {"r²SCAN": 2.0, "HSE06": 2.0, "DD-PBE0": 2.0, "HISS": 2.2, "HSE06, relaxed": 2.0}}, "log10 of the rate per second of the lowest hop found at charge +1 (the proton moves to another O), at 400 °C": {"sites": 17, "mean": {"r²SCAN": 8.6, "HSE06": 8.4, "DD-PBE0": 8.4, "HISS": 8.0, "HSE06, relaxed": 8.4}, "standard_deviation": {"r²SCAN": 1.5, "HSE06": 1.5, "DD-PBE0": 1.5, "HISS": 1.6, "HSE06, relaxed": 1.5}}, "the barrier of the lowest hop found at charge −1 (from H on metal to a hydroxyl), in eV": {"sites": 9, "mean": {"HSE06": 1.15, "DD-PBE0": 1.17, "HISS": 1.34, "HSE06, relaxed": 1.16}, "standard_deviation": {"HSE06": 0.37, "DD-PBE0": 0.37, "HISS": 0.37, "HSE06, relaxed": 0.37}, "least": {"HSE06": 0.68, "DD-PBE0": 0.71, "HISS": 0.97, "HSE06, relaxed": 0.69}, "most": {"HSE06": 1.8, "DD-PBE0": 1.81, "HISS": 1.89, "HSE06, relaxed": 1.81}, "note": "In r²SCAN the defect would probably ionise first at 1 of them, and the hop is shallow at 5 of them, where a larger cell would probably lower its barrier."}, "log10 of the rate per second of the lowest hop found at charge −1 (from H on metal to a hydroxyl), at 100 °C": {"sites": 9, "mean": {"HSE06": -1.1, "DD-PBE0": -1.3, "HISS": -3.6, "HSE06, relaxed": -1.2}, "standard_deviation": {"HSE06": 5.0, "DD-PBE0": 5.0, "HISS": 4.8, "HSE06, relaxed": 5.0}}, "log10 of the rate per second of the lowest hop found at charge −1 (from H on metal to a hydroxyl), at 250 °C": {"sites": 9, "mean": {"HSE06": 3.0, "DD-PBE0": 2.8, "HISS": 1.2, "HSE06, relaxed": 2.9}, "standard_deviation": {"HSE06": 3.5, "DD-PBE0": 3.5, "HISS": 3.4, "HSE06, relaxed": 3.6}}, "log10 of the rate per second of the lowest hop found at charge −1 (from H on metal to a hydroxyl), at 400 °C": {"sites": 9, "mean": {"HSE06": 5.3, "DD-PBE0": 5.2, "HISS": 3.9, "HSE06, relaxed": 5.3}, "standard_deviation": {"HSE06": 2.7, "DD-PBE0": 2.7, "HISS": 2.6, "HSE06, relaxed": 2.7}}, "the barrier of the lowest hop found at charge −1 (H moves among the metals), in eV": {"sites": 16, "mean": {"r²SCAN": 0.95, "HSE06": 0.98, "DD-PBE0": 0.98, "HISS": 1.08, "HSE06, relaxed": 0.98}, "standard_deviation": {"r²SCAN": 0.29, "HSE06": 0.27, "DD-PBE0": 0.27, "HISS": 0.31, "HSE06, relaxed": 0.27}, "least": {"r²SCAN": 0.56, "HSE06": 0.65, "DD-PBE0": 0.64, "HISS": 0.47, "HSE06, relaxed": 0.66}, "most": {"r²SCAN": 1.38, "HSE06": 1.51, "DD-PBE0": 1.53, "HISS": 1.75, "HSE06, relaxed": 1.51}, "HSE06's_mean_by_the_metals": {"InZn": "0.80 at 3 sites", "Zn2": "0.92 at 3 sites"}, "note": "In r²SCAN the defect would probably ionise first at 5 of them."}, "log10 of the rate per second of the lowest hop found at charge −1 (H moves among the metals), at 100 °C": {"sites": 16, "mean": {"r²SCAN": 0.8, "HSE06": 0.5, "DD-PBE0": 0.3, "HISS": -1.0, "HSE06, relaxed": 0.3}, "standard_deviation": {"r²SCAN": 3.8, "HSE06": 3.4, "DD-PBE0": 3.4, "HISS": 3.9, "HSE06, relaxed": 3.4}}, "log10 of the rate per second of the lowest hop found at charge −1 (H moves among the metals), at 250 °C": {"sites": 16, "mean": {"r²SCAN": 4.4, "HSE06": 4.1, "DD-PBE0": 4.0, "HISS": 3.1, "HSE06, relaxed": 4.0}, "standard_deviation": {"r²SCAN": 2.7, "HSE06": 2.4, "DD-PBE0": 2.4, "HISS": 2.7, "HSE06, relaxed": 2.4}}, "log10 of the rate per second of the lowest hop found at charge −1 (H moves among the metals), at 400 °C": {"sites": 16, "mean": {"r²SCAN": 6.4, "HSE06": 6.2, "DD-PBE0": 6.1, "HISS": 5.4, "HSE06, relaxed": 6.1}, "standard_deviation": {"r²SCAN": 2.1, "HSE06": 1.8, "DD-PBE0": 1.8, "HISS": 2.1, "HSE06, relaxed": 1.8}}}